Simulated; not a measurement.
{"material": "amorphous SiO₂/largely crystalline HfO₂ with an oxide layer of 75% Na and 25% Ti", "family": "dipole layers between amorphous silica and largely crystalline hafnia", "design": {"dopant": "Ti", "codopant": "Na", "share": 75}, "added_cations_1e14_per_cm2": {"Na": 5.44, "Ti": 1.81}, "method": "Learned potentials made this structure. NEP89 quenched the two films, and PET-MAD relaxed them, and then, with every mass set to 25 u, melted the middle of the stack at 5000 K, held it at 3200 K for 4.5 ps, cooled it to 1400 K in 9 ps and then to 100 K, and relaxed it. r²SCAN at 500 eV (PAW, Γ point, dipole correction) then relaxed it for up to 12 steps, towards 0.12 eV/Å. Atoms tagged 0 stayed where the potentials put them, and those tagged 2 moved as one body. The undoped stacks' and crystalline oxides' values were calculated beforehand in the DFT code, with the same PAW files. A threshold shift is the vacuum step of a blank, which is the same stack with a layer of HfO₂, less this stack's.", "check_against_measurements": "This method missed its check: for six elements, differences between mean shifts were 0.32 V off, where 0.25 was allowed and predicting no change gives 0.44. That supports a large change's direction, and not its size. The other quantities are unchecked. No measured shift was compared for Na. Measured with Ti alone, in other stacks: about +0.25 V for 1 nm of its oxide (Maeng et al., Applied Physics Letters 96, 082905, 2010).", "limits": "There is no silicon channel, gate metal or fixed charge, and the layer was put at the interface by hand. The potentials have no explicit long-range electrostatics. PET-MAD's energies favour large dipoles more than r²SCAN's do, so it probably exaggerates differences between layers. The slab's free faces can set its gap. The melt's height is fixed by an assumed volume for each oxide, which the added thickness mostly repeats.", "note": "This is one small glass. Its step scatters from glass to glass by 0.6 to 1.2 V, depending on the layer, so only the mean of many is a prediction. A state's shares are as the DFT code divides it among the atoms, and another division would give other shares.", "zero_of_the_shifts": "The blank only adds HfO₂ to HfO₂, which should shift nothing, yet its vacuum step lies 0.26 ± 0.05 V from that of the stack with no layer, for an unknown cause. So the zero of these shifts is unsure by about that much, and those from the blank were mostly more negative than the measured ones.", "threshold_shift_of_all_cells_V": {"mean": -1.309, "standard_error": 0.075, "cells": 128, "mean_from_the_stack_with_no_layer": -1.045}, "r2SCAN": {"vacuum_step_hafnia_less_silica_eV": 0.594, "slab_gap_eV": 2.792, "highest_filled_state_shares": {"O": 0.93, "Si": 0.0, "Hf": 0.06, "Na": 0.01, "Ti": 0.0}, "lowest_empty_state_shares": {"O": 0.21, "Si": 0.01, "Hf": 0.02, "Na": 0.0, "Ti": 0.76}, "threshold_shift_V": -2.448, "largest_force_left_eV_per_angstrom": 0.126, "dopants": {"Na": {"effective_coordination_number": 3.86, "oxygen_bond_angstrom": 2.345, "share_of_its_oxygens_on_Si": 0.61, "share_of_its_oxygens_on_Hf": 0.39}, "Ti": {"effective_coordination_number": 4.14, "oxygen_bond_angstrom": 1.856, "share_of_its_oxygens_on_Si": 0.5, "share_of_its_oxygens_on_Hf": 0.38}}, "Si_O_Si_bridges": 42, "oxygens_on_one_Si": 12, "O_O_bonds": 0}, "structure_from_the_learned_potentials": {"cell_angstrom": [10.5, 10.5, 28.0], "elements": "O O O O O O O O O O Si O O Si O Si O Si Si Si O O Si O Si Si O O O O O O O O O Si Si Si Si O O O O Si Si Si Si O O O O O O Si O Si Si Si O Si Si O O O Si O O O O O O O Hf O O Hf O O O Hf Hf O Hf O Hf Hf Hf Hf O Hf O O Hf O O O Hf Hf Hf O O O O O O O O O O O O Hf Hf O Hf Hf O O O Hf O O Hf O O O O O Hf O O O O O O Hf O O Hf O O O O Hf Na Na O Na Na O O O Na O Ti O Na O Ti", "tags": "000000101001100110010111001110000001011111110011010100101011101010111111111211222211112211212122112222211112221211221211111121212122122122112222111111111111111", "positions_angstrom": [[5.554, 1.892, 6.0], [6.562, 4.452, 5.492], [10.26, 9.547, 7.437], [0.335, 1.472, 8.556], [4.855, 10.169, 7.364], [3.696, 0.195, 5.024], [8.955, 2.856, 12.681], [0.95, 10.071, 5.11], [2.005, 8.627, 11.801], [6.982, 8.707, 7.465], [5.445, 3.518, 6.294], [2.866, 10.335, 13.722], [4.679, 9.426, 12.021], [2.313, 3.588, 5.928], [0.058, 5.784, 7.703], [3.446, 7.128, 9.128], [3.408, 8.039, 14.014], [0.138, 5.9, 6.088], [1.889, 1.726, 8.16], [3.262, 9.07, 12.736], [4.656, 7.613, 8.269], [2.562, 8.478, 9.22], [3.179, 9.351, 15.07], [7.774, 3.767, 9.546], [2.177, 0.62, 5.484], [10.296, 10.442, 8.766], [5.228, 5.135, 12.162], [0.958, 2.416, 11.759], [9.625, 0.471, 11.775], [8.821, 9.131, 5.407], [3.919, 3.954, 5.836], [5.776, 3.847, 7.884], [0.394, 7.495, 5.738], [2.238, 0.575, 7.092], [6.264, 9.827, 5.224], [6.042, 8.979, 11.259], [7.304, 8.705, 5.852], [1.924, 3.118, 10.663], [1.046, 5.702, 9.031], [9.394, 5.293, 15.11], [8.763, 0.18, 9.341], [6.005, 5.69, 9.624], [3.886, 6.75, 10.629], [4.26, 3.876, 12.559], [7.601, 5.665, 5.934], [6.919, 4.729, 8.688], [8.257, 0.364, 10.899], [3.407, 4.066, 13.832], [7.612, 5.646, 7.556], [2.559, 5.94, 8.479], [9.173, 5.46, 5.487], [7.533, 9.538, 11.603], [2.057, 3.175, 7.475], [10.387, 9.056, 5.895], [0.49, 9.649, 9.963], [5.102, 0.3, 5.88], [5.374, 6.175, 11.002], [5.566, 8.991, 8.23], [0.998, 4.247, 9.81], [1.402, 8.396, 10.324], [10.152, 1.809, 12.574], [7.103, 7.134, 5.397], [6.263, 7.416, 11.53], [1.957, 2.213, 5.061], [10.085, 3.993, 15.766], [1.336, 4.87, 5.578], [5.795, 9.478, 9.734], [8.775, 2.967, 15.601], [3.244, 3.796, 11.211], [0.694, 6.921, 10.093], [2.536, 1.942, 9.628], [7.235, 1.53, 11.184], [4.82, 2.941, 17.556], [1.625, 9.711, 18.89], [8.773, 9.461, 15.563], [1.392, 7.221, 21.444], [7.177, 6.451, 16.741], [8.38, 7.032, 19.181], [8.392, 5.855, 22.92], [10.142, 4.556, 22.549], [4.894, 1.972, 21.447], [4.894, 5.852, 22.916], [10.039, 5.513, 18.883], [10.461, 1.301, 17.031], [1.517, 3.058, 17.608], [8.488, 8.038, 17.2], [6.64, 9.804, 22.546], [6.645, 4.559, 22.547], [10.258, 6.806, 17.244], [6.507, 0.233, 18.886], [6.64, 8.332, 21.154], [1.456, 4.49, 19.038], [1.391, 1.97, 21.448], [1.376, 6.981, 19.382], [1.391, 8.661, 22.969], [8.39, 0.602, 22.923], [1.291, 8.094, 17.688], [10.255, 0.429, 18.864], [10.14, 9.806, 22.547], [3.143, 3.081, 21.162], [10.142, 3.082, 21.161], [8.389, 8.661, 22.966], [4.895, 3.412, 22.973], [1.971, 9.219, 16.066], [0.002, 1.15, 14.023], [4.962, 6.85, 19.297], [4.768, 2.204, 15.406], [4.888, 0.602, 22.919], [10.142, 8.331, 21.157], [3.142, 8.333, 21.157], [4.935, 1.761, 19.288], [8.391, 7.22, 21.442], [3.243, 5.663, 18.816], [6.374, 1.252, 17.113], [4.891, 7.22, 21.442], [3.143, 4.556, 22.549], [1.331, 1.783, 19.309], [1.393, 5.851, 22.917], [7.075, 9.167, 17.88], [6.686, 5.508, 18.797], [4.715, 9.735, 18.829], [4.927, 4.382, 19.016], [9.23, 0.916, 15.523], [4.629, 9.781, 15.655], [8.393, 3.413, 22.973], [8.392, 1.14, 19.232], [10.139, 5.803, 20.961], [8.324, 4.5, 19.161], [8.392, 1.969, 21.448], [6.81, 4.05, 13.876], [1.391, 3.41, 22.976], [3.134, 0.554, 20.962], [10.17, 4.085, 17.391], [3.142, 5.805, 20.962], [10.138, 0.554, 20.963], [3.192, 0.397, 18.915], [4.892, 8.66, 22.97], [6.639, 0.554, 20.962], [7.492, 4.726, 15.558], [3.076, 1.64, 17.346], [1.389, 0.601, 22.921], [6.644, 5.804, 20.959], [6.645, 3.083, 21.159], [3.14, 9.807, 22.547], [5.041, 8.101, 17.386], [5.63, 2.46, 10.006], [5.251, 2.579, 12.374], [2.543, 2.113, 14.48], [2.793, 5.529, 15.311], [1.067, 3.476, 15.49], [2.928, 6.933, 17.27], [9.91, 9.194, 18.035], [9.628, 3.287, 8.836], [6.467, 4.027, 17.08], [7.077, 2.507, 12.956], [3.207, 4.183, 17.208], [9.086, 8.979, 13.342], [7.233, 1.139, 14.272], [5.736, 0.822, 15.479]]}, "structure_after_r2SCAN": {"cell_angstrom": [10.5, 10.5, 28.0], "elements": "O O O O O O O O O O Si O O Si O Si O Si Si Si O O Si O Si Si O O O O O O O O O Si Si Si Si O O O O Si Si Si Si O O O O O O Si O Si Si Si O Si Si O O O Si O O O O O O O Hf O O Hf O O O Hf Hf O Hf O Hf Hf Hf Hf O Hf O O Hf O O O Hf Hf Hf O O O O O O O O O O O O Hf Hf O Hf Hf O O O Hf O O Hf O O O O O Hf O O O O O O Hf O O Hf O O O O Hf Na Na O Na Na O O O Na O Ti O Na O Ti", "tags": "000000101001100110010111001110000001011111110011010100101011101010111111111211222211112211212122112222211112221211221211111121212122122122112222111111111111111", "positions_angstrom": [[5.554, 1.892, 6.0], [6.562, 4.452, 5.492], [10.26, 9.547, 7.437], [0.335, 1.472, 8.556], [4.855, 10.169, 7.364], [3.696, 0.195, 5.024], [9.236, 2.878, 12.744], [0.95, 10.071, 5.11], [2.025, 8.655, 11.865], [6.982, 8.707, 7.465], [5.445, 3.518, 6.294], [3.02, 10.359, 13.812], [4.655, 9.468, 11.958], [2.313, 3.588, 5.928], [0.058, 5.784, 7.703], [3.458, 7.119, 9.153], [3.601, 8.071, 14.035], [0.138, 5.9, 6.088], [1.889, 1.726, 8.16], [3.3, 9.099, 12.783], [4.656, 7.613, 8.269], [2.618, 8.486, 9.302], [3.5, 9.373, 15.121], [7.815, 3.761, 9.482], [2.177, 0.62, 5.484], [10.296, 10.442, 8.766], [5.327, 5.164, 12.225], [1.081, 2.336, 11.736], [9.722, 0.416, 11.932], [8.821, 9.131, 5.407], [3.919, 3.954, 5.836], [5.776, 3.847, 7.884], [0.394, 7.495, 5.738], [2.238, 0.575, 7.092], [6.264, 9.827, 5.224], [6.037, 9.024, 11.248], [7.304, 8.705, 5.852], [2.07, 3.09, 10.677], [1.054, 5.684, 9.031], [9.8, 5.298, 15.33], [8.803, 0.148, 9.447], [6.028, 5.666, 9.662], [3.901, 6.691, 10.644], [4.42, 3.853, 12.622], [7.601, 5.665, 5.934], [6.919, 4.729, 8.688], [8.36, 0.372, 11.016], [3.55, 4.028, 13.885], [7.612, 5.646, 7.556], [2.562, 5.964, 8.468], [9.173, 5.46, 5.487], [7.488, 9.628, 11.682], [2.057, 3.175, 7.475], [10.387, 9.056, 5.895], [0.53, 9.648, 9.953], [5.102, 0.3, 5.88], [5.405, 6.179, 11.032], [5.566, 8.991, 8.23], [1.116, 4.257, 9.891], [1.426, 8.4, 10.374], [10.366, 1.741, 12.704], [7.103, 7.134, 5.397], [6.273, 7.462, 11.499], [1.957, 2.213, 5.061], [10.48, 4.003, 16.008], [1.336, 4.87, 5.578], [5.845, 9.508, 9.714], [9.154, 2.984, 15.813], [3.432, 3.674, 11.252], [0.73, 6.919, 10.102], [2.601, 1.932, 9.598], [7.506, 1.672, 11.267], [5.263, 2.985, 17.768], [2.096, 9.745, 19.083], [9.04, 9.566, 15.818], [1.866, 7.256, 21.664], [7.617, 6.504, 16.896], [8.852, 7.06, 19.383], [8.865, 5.89, 23.14], [10.616, 4.591, 22.769], [5.368, 2.007, 21.667], [5.368, 5.888, 23.136], [10.496, 5.547, 19.108], [10.926, 1.317, 17.225], [1.962, 3.098, 17.834], [8.938, 8.071, 17.449], [7.114, 9.84, 22.766], [7.118, 4.594, 22.767], [10.713, 6.838, 17.464], [6.969, 0.288, 19.091], [7.114, 8.367, 21.374], [1.909, 4.525, 19.25], [1.865, 2.005, 21.668], [1.854, 7.021, 19.585], [1.864, 8.696, 23.189], [8.864, 0.638, 23.143], [1.754, 8.125, 17.892], [10.728, 0.452, 19.086], [10.614, 9.842, 22.767], [3.617, 3.117, 21.382], [10.616, 3.117, 21.381], [8.863, 8.697, 23.186], [5.369, 3.447, 23.193], [2.393, 9.236, 16.229], [0.268, 1.159, 14.151], [5.429, 6.888, 19.497], [5.177, 2.287, 15.575], [5.362, 0.638, 23.139], [10.616, 8.367, 21.377], [3.616, 8.368, 21.377], [5.406, 1.804, 19.493], [8.865, 7.255, 21.662], [3.701, 5.71, 19.026], [6.807, 1.231, 17.254], [5.365, 7.256, 21.662], [3.617, 4.591, 22.769], [1.783, 1.821, 19.515], [1.866, 5.886, 23.137], [7.549, 9.168, 18.208], [7.138, 5.544, 19.033], [5.161, 9.803, 18.933], [5.386, 4.413, 19.222], [9.638, 0.964, 15.792], [4.992, 9.824, 15.583], [8.867, 3.448, 23.193], [8.86, 1.168, 19.412], [10.613, 5.838, 21.181], [8.771, 4.538, 19.382], [8.866, 2.005, 21.669], [7.162, 4.143, 14.029], [1.865, 3.445, 23.196], [3.608, 0.589, 21.182], [10.589, 4.102, 17.625], [3.616, 5.84, 21.182], [10.611, 0.589, 21.184], [3.651, 0.445, 19.135], [5.365, 8.696, 23.19], [7.113, 0.59, 21.182], [7.882, 4.786, 15.741], [3.532, 1.684, 17.553], [1.863, 0.637, 23.141], [7.117, 5.839, 21.179], [7.118, 3.118, 21.38], [3.614, 9.843, 22.767], [5.493, 8.132, 17.564], [5.803, 2.471, 10.113], [5.508, 2.63, 12.503], [2.91, 2.082, 14.746], [3.105, 5.457, 15.49], [1.455, 3.473, 15.715], [3.384, 6.958, 17.46], [10.386, 9.248, 18.191], [9.54, 3.102, 10.335], [6.91, 4.053, 17.259], [7.323, 2.594, 13.112], [3.655, 4.224, 17.416], [8.79, 9.25, 13.612], [7.541, 1.175, 14.345], [6.114, 0.874, 15.621]]}, "run_times": ["melt and quench of 2 cells with the learned potential PET-MAD, 64 runs (159 atoms): 2,550 to 6,234 s each on 4 vCPUs (AMD EPYC, Intel Xeon).", "r²SCAN relaxation, 128 runs (159 atoms): 99 to 938 s each on 16 vCPUs (AMD EPYC, Intel Xeon).", "HSE06 single point, 4 runs (159 atoms): 542 to 815 s each on 16 vCPUs (AMD EPYC, Intel Xeon)."]}